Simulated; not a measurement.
{"formula": "AgCoF3", "space_group": "R-3c", "property": "lattice thermal conductivity", "of": {"temperature_K": 300}, "method": {"name": "the phonons' Boltzmann equation with three-phonon, four-phonon and isotope scattering but none by spins, and wave-like tunnelling between branches, on forces from r²SCAN+U", "program": "The DFT code, phono3py 4.13 and FourPhonon 1.3, with our own scripts for the force constants", "known_error": "In our tests near 300 K, some in PBEsol, crystals that were too anharmonic for this method or had imaginary modes came out at 0.3 to 4 times the measured value."}, "notes": ["The crystal is taken as perfectly ordered, and any mixing of its elements on one kind of site, as in a solid solution, would usually lower the conductivity, and greatly if their masses differ widely.", "The forces are those of the antiferromagnetic state that was calculated, at 0 K. Heat that the spins carry is left out, and so is their scattering of phonons. That scattering would lower the lattice's part, above all where the spins are disordered. In our test at 300 K, MnF₂, MnO and MnTe, and NiO and Fe₂O₃ with a U, came out at 0.7 to 1.4 times their measured conductivities, but Cr₂O₃ at 3.4 times.", "Wavevectors q are in the reciprocal axes of the conventional cell.", "The remaining notes are on the crystal's structure and ground state.", "In our tests on five chlorides and bromides, the gap in r²SCAN with a U was up to 1.5 eV too narrow. We have tested no fluoride, whose gap may be several eV too narrow.", "r²SCAN+U can choose the wrong magnetic order, or give one to a crystal that really has none."], "caution": "Some of these results are doubtful; see the notes after them.", "structure": {"cell": {"a": 5.689, "c": 13.441}, "sites": [["Ag", "6a", 0, 0, 0.25], ["Co", "6b", 0, 0, 0], ["F", "18e", 0.4185, 0, 0.25]], "relaxed_in": "r²SCAN+U (U = 2.3 eV on Co)", "starting_structure": "a calculated one from the Alexandria database"}, "values": {"conductivity_W_per_m_K": null}, "ground_state": {"method": "r²SCAN+U", "program": "dft", "energy_above_hull_meV_per_atom": 0, "magnetic_order": "antiferromagnetic"}, "notes_on_the_results": {"notes": ["The conductivity isn't settled, since at 300 K the calculated widths of its phonons are on average 16.4% of their frequencies, counting none as over 100%, and we trust this perturbation theory only up to 8%. Without four-phonon scattering, whose calculated rates are unsure once they are so high, the mean width would be 8.6%. The fitted force constants give no imaginary phonon.", "The solution itself came to 1.07 W/(m K), as a mean over directions. That and the figures below may be far off, and count as no values. In our tests, crystals that were too anharmonic mostly came out at 0.4 to 0.9 times their measured conductivities, but CuI at 4 times. The force constants were fitted to the forces in 96 randomly displaced supercells, with Born charges found by perturbation theory with PBEsol+U, on the crystal as relaxed in that, with a U of 3.32 eV on Co.", "By direction, the solution came to 1.12 W/(m K) in the plane of a and b, and 0.97 along c.", "The heat capacity is 2.96 MJ/(m³ K). In displacements as large as classical thermal motion's, the cubic forces are 26% of the harmonic ones. The strongest bonds set that figure, which says little of a loosely held atom. Over all the modes, most of which carry little heat, the phonons' widths are on average 16.4% of their frequencies, and would be 8.6% without four-phonon scattering. Four-phonon collisions make 33% of the scattering of those that carry the heat.", "Half of the heat is carried by phonons below 186 cm⁻¹, and nine tenths below 386, in a spectrum that reaches 500. Half is carried by free paths of over 0.56 nm, in modes that hold 14% of the heat capacity. Half is carried by phonons that are faster than 2.0 km/s, and half by those that live longer than 0.29 ps. These medians follow whichever modes still carry the heat, so more scattering can raise them.", "By frequency, in steps of 50 cm⁻¹ from zero, the shares of the heat are 15, 8, 9, 25, 13, 5, 7, 12 and 4%, with 3% above 450. By branch, counted from the lowest at each wavevector, the first 6 carry 4, 10, 2, 2, 1 and 2%, and the other 24 together 79%.", "These are the 8 modes with the largest shares of the heat on this mesh of 1,215 wavevectors, each with its number of equivalent wavevectors, its frequency, speed and lifetime, and their joint share: branch 2 at q = (0, 1/9, 1/5), ×6, 18 cm⁻¹, 2.0 km/s, 5.4 ps, 1.0%; branch 2 at q = (1/9, 0, 0), ×6, 14 cm⁻¹, 2.2 km/s, 2.2 ps, 0.6%; branch 2 at q = (0, 2/9, 1/5), ×6, 32 cm⁻¹, 1.9 km/s, 4.2 ps, 0.5%; branch 2 at q = (1/9, 1/9, 1/5), ×12, 27 cm⁻¹, 1.8 km/s, 2.0 ps, 0.5%; branch 2 at q = (1/9, 1/9, 0), ×6, 26 cm⁻¹, 1.9 km/s, 3.5 ps, 0.5%; branch 1 at q = (0, 1/9, 1/5), ×6, 17 cm⁻¹, 2.1 km/s, 2.3 ps, 0.5%; branch 2 at q = (2/9, 1/9, 0), ×12, 38 cm⁻¹, 1.6 km/s, 2.7 ps, 0.5%; branch 2 at q = (1/9, 0, 1/5), ×6, 15 cm⁻¹, 2.2 km/s, 1.4 ps, 0.3%. The modes nearest Γ also stand for the longer waves that the mesh misses, so their shares, and those of the lowest frequencies, depend on the mesh. The four-phonon rates are sampled at random, so the lifetime and share of a mode that is scattered mostly that way can be far off.", "It would be 37% higher without four-phonon scattering, the same with one isotope of each element, and 1% lower by relaxation times, which treat every collision as resisting the flow. Tunnelling between modes gives 48% of it, or 0.51 W/(m K), which is left out of the shares of the heat above. In grains of 100 nm, whose walls scatter every phonon, it is 1.06 W/(m K), or 99% as much. That includes 0.51 W/(m K) of tunnelling, which was calculated again with the walls' scattering added to the modes' widths. Of the heat in those grains, tunnelling aside, half is carried below 186 cm⁻¹ and nine tenths below 386, and the lowest three branches carry 16%. With tunnelling, the conductivity within such a grain is 1.11 W/(m K) along a, 1.11 along b and 0.97 along c. Tunnelling isn't calculated again for the mean values without four-phonon scattering and with one isotope of each element, but is held at 0.51 W/(m K).", "By the fitted force constants, the lowest optical mode at Γ is 29 cm⁻¹, with 90% of its kinetic energy on F; and the lowest mode of the waves that double the cell, at q = (1/2, 0, 1/2), is 46 cm⁻¹, with 83% of its kinetic energy on Ag and 12% on F. Under 40 cm⁻¹ the fit can be off by tens of cm⁻¹, and can hide a weak instability. A mode can be low because its atoms are heavy, so these shares needn't show which atom is held most loosely.", "At 300 K its phonons are strongly damped. Heat then also shifts their frequencies, which is left out, and can change the value by a third or more.", "A separate calculation of its harmonic spectrum, by frozen waves, found no imaginary mode at its own wavevectors."]}, "run_times": {"this_property": ["Drawing of randomly displaced supercells: 2 s on 4 vCPUs (AMD EPYC).", "r²SCAN+U single point, 84 runs (spin-polarised): from 17 s (40 atoms, 2×2×2 k-mesh) to 63 s (50 atoms, 9 k-points) on 16 vCPUs, summing to 49 min.", "r²SCAN+U single point, 16 runs (30 atoms, spin-polarised): from 53 s (9 k-points) to 85 s (12 k-points) on 4 vCPUs (AMD EPYC), summing to 18 min.", "PBEsol+U single point, 5 runs (10 atoms, spin-polarised): from 7 s (50 k-points, light settings) to 13 s (7×7×7 k-mesh) on 4 vCPUs (AMD EPYC), summing to 44 s.", "PBEsol+U search for the lowest filling of the orbitals, 2 runs (10 atoms, 3×3×3 k-mesh, spin-polarised, light settings): 4 to 97 s each on 4 vCPUs (AMD EPYC).", "PBEsol+U relaxation (10 atoms, 4×4×4 k-mesh, spin-polarised, 5 steps): 14 s on 4 vCPUs (AMD EPYC).", "PBEsol+U single point with band energies (10 atoms, 7×7×7 k-mesh, bands at 89 k-points, spin-polarised): 11 s on 16 vCPUs (AMD EPYC).", "PBEsol+U single point with band energies (10 atoms, 7×7×7 k-mesh, bands at 12 k-points, spin-polarised): 17 s on 4 vCPUs (AMD EPYC).", "PBEsol+U DFPT permittivity and Born charges with their ground state (10 atoms, 5×5×5 k-mesh, 6×6×6 k-mesh for the field's response in a reduced basis, 10×10×10 k-mesh for the sum of the electric susceptibility, spin-polarised): 1.9 min on 16 vCPUs (AMD EPYC).", "phono3py and FourPhonon, phonon Boltzmann transport with three-phonon scattering and randomly sampled four-phonon processes, after a fit of force constants to given forces (10 atoms, 1,215 three-phonon q-points): 3.4 min on 16 vCPUs (AMD EPYC).", "Together these used 16 vCPU-hours."]}}